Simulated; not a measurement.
{"formula": "CrV4S8", "space_group": "P6_3/mmc", "property": "band gap and magnetic moments under pressure", "method": {"name": "r²SCAN, from cells of slightly less and more volume with the shape and atoms relaxed, at 0 K", "program": "dft", "known_error": "In our tests of r²SCAN on nine mostly stiff crystals without moments, the gap's dE/d ln V was on average 1.0 eV from the measured one and its dE/dP 7 meV per GPa, though a soft crystal's error per GPa can be many times that, and those tests say nothing of a magnet's slopes."}, "notes": ["The remaining notes are on the crystal's structure and ground state.", "r²SCAN can choose the wrong magnetic order, or give one to a crystal that really has none."], "caution": "Some of these results are doubtful; see the notes after them.", "structure": {"cell": {"a": 6.43, "c": 11.896}, "sites": [["Cr", "2a", 0, 0, 0], ["V", "2b", 0, 0, 0.25], ["V", "6h", 0.4925, 0.985, 0.25], ["S", "4f", "1/3", "2/3", 0.1242], ["S", "12k", 0.1662, 0.3324, 0.6277]], "relaxed_in": "r²SCAN", "starting_structure": "a guess, made by putting other elements into another crystal's structure, and relaxing or resizing it with learned potentials"}, "values": {"gap_slope_with_pressure_meV_per_GPa": null, "gap_slope_with_log_volume_eV": null, "least_direct_gap_slope_with_log_volume_eV": null, "log_moment_slope_with_log_volume": 3.96, "hydrostatic_bulk_modulus_GPa": 64.8}, "ground_state": {"method": "r²SCAN", "program": "dft", "energy_above_hull_meV_per_atom": 44, "band_gap_eV": 0.27, "magnetic_order": "antiferromagnetic"}, "notes_on_the_results": {"notes": ["With 1% less and more volume (steps of 0.01 in ln V), and the shape and atoms relaxed, in the same magnetic order, the pressure changes by +0.66 and −0.63 GPa, which is a bulk modulus of 64.8 GPa. Each 1% of volume changes a by 0.29% and c by 0.42%.", "The r²SCAN gap changes by −39 meV when squeezed and by +26 meV when stretched. Those make no single slope. The squeezed side alone gives a dE/d ln V of 3.89 eV and the stretched side 2.63, and neither counts as a result.", "The least direct gap changes by −5 meV when squeezed and by −6 meV when stretched. Those make no single slope. The squeezed side alone gives a dE/d ln V of 0.48 eV and the stretched side −0.59, and neither counts as a result.", "The integral of the spin density's size, which is 0.53 μB per atom, changes by −4.07% when squeezed and by +3.84% when stretched, so d ln m/d ln V is 3.96.", "The remaining notes are on the crystal's structure and ground state.", "In its magnetic order, a distortion shifts atoms by up to 0.03 Å, which is averaged out in the structure that is given.", "Calculated moments can open a gap as narrow as this crystal's in one that is really a metal, as r²SCAN's do in TaSe₂, though a real gap may also be wider."]}, "run_times": {"this_property": ["r²SCAN relaxation in a fixed cell, 6 runs (52 atoms, 54 k-points, spin-polarised): from 68 s (1 step) to 2.8 min (5 steps) on 16 vCPUs (AMD EPYC), summing to 13 min.", "r²SCAN single point with band energies, 3 runs (52 atoms, 54 k-points, bands at 56 k-points, spin-polarised): 2.7 to 3.8 min each on 16 vCPUs (AMD EPYC), summing to 9.6 min.", "Together these used 5.9 vCPU-hours."]}}